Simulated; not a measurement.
{"property": "migration barrier, by several methods", "host": "MoS2", "host_structure": "bulk 2H", "defect": "interstitial N", "charge": -1, "unpaired_electrons": 0, "definition": "The highest point of the lowest path that was found on which the guest can travel without end in at least one direction, counted from the defect's lowest form (a form is a relaxed local minimum), at a fixed charge and spin. As for diffusion in equilibrium, the path needn't pass through that form, though a guest that starts there has to get out of it first. The guest may take a host atom's site while that atom stays beside it (within 3.3 Å for the lowest form, unless the path has a lower one, and about 4.7 Å on the way, or 0.3 Å more in the larger cell). It leaves out the energy to form the defect, and any trapping at others. That path is r²SCAN's, for travel within the (0 0 1) plane. A rough first look in r²SCAN tried the charges +3, +1, 0 and −1, and set aside +3, for which it had no lowest form that held its carriers. This one was taken as the lowest of the rest over part of the gap. It needn't be the stable one at a given Fermi level.", "in_every_method": "The structures are r²SCAN's, in fixed supercells on the host's measured lattice (Physical Review B 65, 092105, 2002), and the other methods' values are at those. A method shares the doubts of those that it builds on. There is no zero-point, thermal or spin–orbit term, and the two functionals have no added dispersion term. The values are for supercells with no spin polarisation, and a state with opposite moments on two parts of the defect can be lower. A charged cell has a uniform background, and no correction, which would nearly cancel in a barrier.", "check_against_measurements": "Only the two functionals were set against measurements of anything like this defect. The search can miss a lower form or path, which no later method would mend, and a measured barrier can include trapping or be along a harder direction.", "methods": [{"method": "r²SCAN", "program": "dft", "how": "Plane-wave PAW DFT, on the host's measured lattice (Physical Review B 65, 092105, 2002), with the supercell fixed and all atoms free, but for one far atom in each layer, whose two coordinates along the layer were fixed to keep the layers in register. Forms were relaxed from many starts and joined by climbing-image elastic bands, in r²SCAN at 420 eV, in 72 sites with one mean-value k-point. The search then went on from its low forms and hops in 192 sites with one mean-value k-point. In all it took 167 relaxations and 129 bands in r²SCAN. r²SCAN's barrier is from single points on the deciding structures, at 520 eV with 2×2×2 k-points. Those runs were made earlier, and aren't among the times below.", "known_error": "It missed 10 loosely measured barriers of interstitials, most in nitrides, by 0.43 eV on average (at worst 1.15 too low).", "barrier_eV": 2.3}, {"method": "HSE06", "program": "dft", "how": "r²SCAN's value, plus the change from r²SCAN to HSE06 in self-consistent single points, in 72 sites at 520 eV with one mean-value k-point.", "known_error": "With its own structures it did about as well as r²SCAN on those.", "barrier_eV": 2.4}, {"method": "RPA+ on r²SCAN's orbitals", "program": "dft", "how": "r²SCAN's value, plus the change from r²SCAN to exact exchange with random-phase correlation and a local short-range correction, evaluated once on r²SCAN's orbitals. That is for the whole cell of 72 sites at 500 eV, without the cores' correlation, at the one k-point (½, ½, 0).", "known_error": "It wasn't checked on this sort of defect, and was no nearer than r²SCAN to other guests' measured barriers. Another k-point moved its change by up to 0.24 eV in a test with a small gap, and by 0.03 or less in four others.", "barrier_eV": 2.58, "each_run_with_its_scf": ["29.1 minutes on 32 vCPUs, with 23 GiB", "26.3 minutes on 32 vCPUs, with 23 GiB"]}, {"method": "RPA+ on HSE06's orbitals", "program": "dft", "how": "HSE06's value, plus the change from HSE06 to exact exchange with random-phase correlation and a local short-range correction, evaluated once on HSE06's orbitals. That is for the whole cell of 72 sites at 500 eV, without the cores' correlation, at the one k-point (½, ½, 0).", "known_error": "It wasn't checked on this sort of defect, and was no nearer than r²SCAN to other guests' measured barriers. Other k-points moved its change by up to 0.05 eV in five hops in Si and Ge.", "doubts": ["Some of these results are doubtful; see the notes after them."], "barrier_eV": 2.56, "each_run_with_its_scf": ["29.4 minutes on 32 vCPUs, with 29 GiB", "29.4 minutes on 32 vCPUs, with 29 GiB"], "notes_on_the_results": {"doubts": ["The program warned of gap_may_close, as given below."]}}, {"method": "CCSD(T) embedded in RPA+", "program": "dft", "how": "The value in RPA+ on HSE06's orbitals, plus the change when coupled cluster with singles, doubles and perturbative triples replaces it for 60 electrons on and around 1 N, 3 S and 3 Mo, in the same cell and at the same k-point. It keeps about 8 to 11 virtual natural orbitals for each occupied one, with an MP2 correction for more. The rest of the crystal stays in RPA+.", "known_error": "It wasn't checked on this sort of defect, and was no nearer than r²SCAN to other guests' measured barriers. A larger region or more virtual orbitals moved it by up to 0.03 eV in five simple closed-shell hops.", "doubts": ["Some of these results are doubtful; see the notes after them."], "barrier_eV": 2.54, "each_run_with_its_scf_and_rpa": ["73.3 minutes on 32 vCPUs, with 39 GiB", "76.2 minutes on 32 vCPUs, with 40 GiB"], "notes_on_the_results": {"doubts": ["The region's orbitals weren't clearly set apart from the rest in both structures, so the two regions may not be alike.", "The program warned of embedding_orbital_count_uncertain and gap_may_close, as given below."]}}], "warnings_in_those_runs": {"gap_may_close": "In an SCF for embedding: The band gap may be spurious or overestimated because this calculation uses exact exchange with too few k-points.", "correlation_precision": "With these settings, the correlated method runs partly below double precision.", "embedding_orbital_count_uncertain": "The ccsd_t region doesn't have a well-defined number of occupied orbitals, so its energy can jump between runs."}, "structures": {"about": "r²SCAN's places in the smaller cell, in Å, of the atoms near the change, at the minimum and then at the saddle, where like atoms are paired by nearness. The saddle needn't lie beside the minimum, so the arrows needn't show a single hop, and an atom's periodic image may be nearer to the guest than the place that is shown. A star marks CCSD(T)'s region.", "unit_cell_ang": [[3.169, 0.0, 0.0], [-1.585, 2.744, 0.0], [0.0, 0.0, 12.324]], "supercell_ang": [[9.507, 5.489, 0.0], [0.0, -10.978, 0.0], [0.0, 0.0, -12.324]], "atoms": ["N* 0.00 0.00 0.00 → -0.79 -0.46 -2.18", "S* 0.00 0.00 -1.65 → -0.14 -0.09 -0.67", "S* -1.60 -0.93 -3.76 → -1.43 -0.83 -3.69", "Mo* 1.55 -0.90 1.10 → 1.54 -0.92 0.91", "Mo* 0.00 1.79 1.10 → -0.03 1.79 0.91", "Mo* -1.55 -0.90 1.10 → -1.63 -0.94 0.99", "S* 0.00 0.00 2.70 → -0.02 -0.02 2.49", "S 0.01 1.86 -3.75 → 0.05 1.84 -3.76", "S 1.62 -0.93 -3.75 → 1.62 -0.88 -3.76", "S -3.09 -0.01 -0.54 → -3.20 -0.04 -0.59", "S -1.56 -2.67 -0.54 → -1.62 -2.76 -0.59", "S 1.56 -2.67 -0.54 → 1.56 -2.76 -0.64", "S 3.09 -0.01 -0.54 → 3.14 -0.01 -0.65", "S -1.54 2.69 -0.54 → -1.61 2.72 -0.64", "S 1.54 2.69 -0.53 → 1.56 2.72 -0.65"]}, "run_times": ["r²SCAN single point, in the DFT code, 2 runs (73 atoms): 13 s each on 16 vCPUs (AMD EPYC).", "HSE06 single point, in the DFT code, 2 runs (73 atoms): 62 to 63 s each on 16 vCPUs (AMD EPYC).", "RPA+ single point on r²SCAN's orbitals, in the DFT code, 2 runs (73 atoms): 1,578 to 1,745 s each on 32 vCPUs (AMD EPYC).", "RPA+ single point on HSE06's orbitals, in the DFT code, 2 runs (73 atoms): 1,764 to 1,768 s each on 32 vCPUs (AMD EPYC).", "CCSD(T) within RPA+ single point on HSE06's orbitals, in the DFT code, 2 runs (73 atoms): 4,403 to 4,574 s each on 32 vCPUs (AMD EPYC)."]}